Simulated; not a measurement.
{"formula": "Ce2US5", "space_group": "Pnma", "property": "a calculation that gave no result", "of": {"calculation": "a calculation of field gradients", "settings": {"element": "S", "spin_orbit": false}}, "method": {"name": "a calculation of field gradients, for the crystal as relaxed in r²SCAN", "program": "dft"}, "notes": ["The remaining notes are on the crystal's structure and ground state.", "r²SCAN leaves the 4f electron of trivalent Ce at the Fermi level, which can make an insulator a metal. A partly filled 4f shell has several states in r²SCAN, and a calculation can end in one that is up to 0.1 eV per atom above the lowest.", "A partly filled 5f shell has several states in r²SCAN, and a calculation can end in one that is up to 0.1 eV per atom above the lowest, with another gap and another ranking of the magnetic orders.", "The ground state's moments on uranium are the spins alone, without the orbital moments that spin–orbit coupling brings. The real moments on uranium, and their order, may be quite different, or they may vanish.", "r²SCAN puts the filled 5f levels of uranium too high and the empty ones too low, so the real gap may be much wider than r²SCAN's.", "With spin–orbit coupling a gap in r²SCAN is usually too narrow, so it needn't be nearer the real one than the gap without.", "r²SCAN can choose the wrong magnetic order, or give one to a crystal that really has none."], "structure": {"cell": {"a": 11.921, "b": 8.212, "c": 7.551}, "sites": [["Ce", "8d", 0.1759, 0.0004, 0.0267], ["U", "4c", 0.009, 0.25, 0.5707], ["S", "4c", 0.0005, 0.25, 0.9554], ["S", "4c", 0.1873, 0.25, 0.3342], ["S", "4c", 0.2856, 0.25, 0.8076], ["S", "8d", 0.0938, 0.5397, 0.6633]], "relaxed_in": "r²SCAN", "starting_structure": "a calculated one from the Materials Project"}, "ground_state": {"method": "r²SCAN", "program": "dft", "energy_above_hull_meV_per_atom": 0, "magnetic_order": "ferromagnetic"}, "notes_on_the_results": {"notes": ["The electrons settled in another state when they were calculated again."]}, "run_times": {"this_calculation": ["r²SCAN single point with electric field gradients, 3 runs (32 atoms, 72 k-points, spin-polarised): 17 to 26 min each on 16 vCPUs (AMD EPYC), summing to 60 min."]}}